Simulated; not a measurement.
{"formula": "LiVSi2O6", "space_group": "C2/c", "property": "orbital make-up of the electronic states", "method": {"name": "r²SCAN+U (U = 1 eV on V), with Löwdin's projections of the states", "program": "our DFT code", "known_error": "In our tests on eleven compounds of Cr to Ni, VASP's U, which acts on other orbitals than our DFT code's, gave the d states 1 to 9 points more of the valence edge, in one made the lowest empty state another band's, and moved the d states' centre up by up to 0.4 eV and the anion's p down by up to 0.6 in the five where those were compared, while another choice of orbitals often changes a share by 10 to 60% of itself."}, "notes": ["Our DFT code projects the states on free atoms' orbitals, made orthogonal by Löwdin's method, and our own script averages over energy, so counts and shares are approximate.", "A shell's centre is the mean energy of the middle 80% of its filled states, over all its element's atoms, and its marks are the means around their 10% and 90% points. Its count includes its share of the bonds, so a formally empty shell has one too.", "What a shell has below the lowest energy that is counted, as in the 2s bands of N, O and F, is left out, so its count can be short.", "Energies are from the valence-band top, and states are counted down to −12 eV. A shell may have gaps between its marks, so its centre is a mean and needn't be a level. Weight in a distant band can pull a mark far out, and the centre too.", "The U lowers the filled states of the shell that it acts on and raises the empty ones, so these figures depend on its size.", "The shares of the highest filled and the lowest empty state are means over any states that are degenerate with them. Those within 0.3 eV can differ, since a flatter band nearby can outweigh that state.", "The rest of the states lies in shells that aren't named, such as most elements' outer s, or in no orbital, as between the atoms. Most metals' empty p shells aren't projected on, so their neighbours' counts and shares take in part of that weight.", "The remaining notes are on the crystal's structure and ground state.", "In our tests on oxides, the gap in r²SCAN with a U missed measured ones by 0.5 eV on average, and was about as often too wide as too narrow.", "r²SCAN+U can choose the wrong magnetic order, or give one to a crystal that really has none."], "caution": "The crystal's structure or ground state is in some doubt; see the notes after the results.", "values": {"filled_shells": {"V 3d": {"electrons_per_atom": 3.1, "centre_eV": -2.14, "lower_mark_eV": -6.2, "upper_mark_eV": 0.0}, "Si 3p": {"electrons_per_atom": 0.9, "centre_eV": -6.25, "lower_mark_eV": -8.4, "upper_mark_eV": -3.7}, "O 2p": {"electrons_per_atom": 5.2, "centre_eV": -4.45, "lower_mark_eV": -7.6, "upper_mark_eV": -2.4}}, "shares_within_0.3_eV_of_the_valence_band_top_percent": {"V 3d": 78, "O 2p": 19, "Si 3p": 1, "the rest": 2}, "shares_within_0.3_eV_of_the_conduction_band_bottom_percent": {"V 3d": 86, "O 2p": 11, "Si 3p": 1, "the rest": 2}, "shares_of_the_highest_filled_state_percent": {"V 3d": 75, "O 2p": 22, "Si 3p": 1, "the rest": 1}, "shares_of_the_lowest_empty_state_percent": {"V 3d": 86, "O 2p": 10, "Si 3p": 1, "the rest": 3}}, "structure": {"cell": {"a": 9.647, "b": 8.597, "c": 5.32, "beta": 109.63}, "sites": [["Li", "4e", 0, 0.2402, 0.25], ["V", "4e", 0, 0.5933, 0.25], ["Si", "8f", 0.2025, 0.0909, 0.7289], ["O", "8f", 0.1176, 0.4122, 0.1581], ["O", "8f", 0.1288, 0.2597, 0.6675], ["O", "8f", 0.1444, 0.0007, 0.4425]], "relaxed_in": "r²SCAN+U (U = 1 eV on V)", "starting_structure": "a measured one from the Crystallography Open Database"}, "ground_state": {"method": "r²SCAN+U", "program": "our DFT code", "energy_above_hull_meV_per_atom": 0, "magnetic_order": "antiferromagnetic"}, "notes_on_the_results": {"notes": ["The remaining notes are on the crystal's structure and ground state.", "The electrons with a U may settle in several states, and this is the lowest that a search found in this cell."]}, "run_times": {"this_property": ["Our DFT code, r²SCAN+U single point with density of states (20 atoms, 80 k-points, 891-point k-mesh for the density of states, spin-polarised): 89 s on 16 vCPUs (AMD EPYC)."]}}